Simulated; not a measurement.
{"formula": "HfTaZn4", "space_group": "F-43m", "property": "magnetic ground state among collinear orders", "method": {"name": "r²SCAN", "program": "dft", "known_error": "On metals with no moment on V to Ni or in an f shell in our tests, it told rightly whether a magnet has a net moment or is an antiferromagnet in 4 of 7, gave moments to 7 of 18 that have no magnetic order, and made weak magnets' moments several times too large. Its competing phases and elements may have used any of our builds. Put on one zero, their energies agreed within 0.13 meV per atom in nine of ten, but about one magnetic run in fifty ended in another state."}, "notes": ["The moments are spins alone, and a site's is that within a sphere whose radius is about 0.4 of its atom's shortest bond.", "The values with spin–orbit coupling rest on a further run, with no atom moved and the spins started along c. All the others leave it out.", "The magnetic orders were compared without spin–orbit coupling, which is strong on Ta, and can change which is lowest.", "r²SCAN can give a metal moments that are too large, or that the real one lacks, and can choose the wrong order."], "caution": "Some of these results are doubtful; see the notes after them.", "structure": {"cell": {"a": 7.164}, "sites": [["Hf", "4a", 0, 0, 0], ["Ta", "4c", 0.25, 0.25, 0.25], ["Zn", "16e", 0.6246, 0.6246, 0.6246]], "relaxed_in": "r²SCAN", "starting_structure": "a calculated one from the Alexandria database"}, "values": {"magnetic_order": "antiferromagnetic", "kind_of_order_is_decided_in_this_method": true, "net_moment_μB_per_formula_unit": 0.0, "site_moments_μB": {"Hf": [0.29, -0.29], "Ta": [0.66, -0.66]}, "with_spin_orbit": {"sizes_of_spin_moments_μB": {"Hf": 0.27, "Ta": 0.61}}, "without_it_on_the_same_k_points": {"sizes_of_spin_moments_μB": {"Hf": 0.27, "Ta": 0.64}}, "list_of_orders": [{"order": "the ground state's order (spins opposed in 1/4 of the Hf–Ta pairs at 3.10 Å)", "energy_meV_per_magnetic_atom": -28}, {"order": "parallel spins (0.1 μB on Hf and 0.7 μB on only half of the Ta)", "energy_meV_per_magnetic_atom": -1.5}, {"order": "parallel spins", "energy_meV_per_magnetic_atom": 0}, {"order": "spins opposed in half of the Hf–Ta pairs at 3.10 Å (0.2 μB on Hf and 0.4 μB on Ta)", "energy_meV_per_magnetic_atom": 3.9}]}, "ground_state": {"method": "r²SCAN", "program": "dft", "energy_above_hull_meV_per_atom": 30}, "notes_on_the_results": {"notes": ["By their coarse meshes of k-points, the list's energies can be several meV off.", "Spins are opposed in half of the Ta–Ta pairs at 5.07 Å and in all at 7.16 Å. The spins form alternating (111) layers, 4.1 Å apart.", "This is the lowest state found from eight collinear starts. The list's distances and energies, per Ta, are from rougher runs with fewer k-points, on the structure relaxed from parallel spins. With the two compared states relaxed and with the full k-points, this state lies 40 meV per Ta below the state that is the list's zero. The list leaves out the state without moments, which lies at +21.", "In its magnetic order, a distortion strains the crystal by up to 0.7% and shifts atoms by up to 0.02 Å, which is averaged out in the structure that is given."]}}